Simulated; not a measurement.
{"fragment": "CHOH", "formula": "CH2O", "covered_by": "acac*, 3 in the cell, or 1.9 a nm²", "abbreviations": {"acac": "acetylacetonate, C5H7O2"}, "face": "Rh(111)", "about": "Part of a network of reactions for the thermal atomic layer deposition of Rh on itself. The slab was cut from the crystal at rev-vdW-DF2's lattice (a = 3.811 Å), and is 6.6 Å thick, with its lowest 50% of atoms held. In rev-vdW-DF2's tests of this slab with Cl, CO and an adatom, a finer k-mesh than the energies' moved an energy of adsorption by up to 0.01 eV (0.6%), a wider cell (where the site was the same) by 0.04 eV (2.1%), and more held layers by 0.06 eV (3.0%), where the percentages are of those energies' mean size. The clean slab has no moment in rev-vdW-DF2, but r²SCAN+rVV10 has a magnetic state that is 3 meV an atom lower, which isn't used.", "method": "Plane-wave PAW DFT in our DFT code. rev-vdW-DF2 made the structures and vibrations, from starts that learned potentials proposed, and r²SCAN+rVV10, optB88-vdW and RPBE are single points on those structures. optB88-vdW is close kin to rev-vdW-DF2, so their agreement shows little. RPBE has no dispersion, so it binds large fragments too weakly, to the slab and to each other. A star marks what is adsorbed. Energies are electronic, with no zero-point energy unless they say so. PET-MAD ran with D3 dispersion. The slab is Rh100, with its lowest 50 atoms held, in a cell of 1.57 nm² by 25 Å, with a dipole correction. Its k-mesh is 2×2 shifted for structures and 3×3 for energies, which are extrapolated from a Gaussian smearing of 0.2 eV. Each energy had a search for lower electronic states. rev-vdW-DF2's also tested for a magnet, and the other methods have spin only where it found one. In a bond or a structure the slab's atoms are marked (s) and the layer's (l), and z is from the slab's highest atom under the layer alone. Atoms count as bonded within 1.22 times the sum of their covalent radii plus 0.1 Å, and hollows of different stacking aren't told apart. Wavenumbers are with the slab held still, so by the reduced mass the stretch of a bond to one of its atoms is too low, by up to about half where that atom is much the lighter. The layer is held still too, so the stretch of a heavy atom's bond to one of its light atoms can be several times too low. The layer's copies are spectators, and whatever the equation names is added to them. Every structure has that same count, which stay whole on the slab but are arranged anew, and its energy is taken against the layer alone, as its own search arranged it, which needn't be the lowest way. What is added can squeeze the spectators into the rest of a small cell, which can cost more than on a wide face at this coverage. Only a metal atom that is added, bare or in a complex, may bond to spectators, and not if one of its ligands is their like. Any other bond to one counts as another species, and so as another step. Whether such a layer would form, or last at a process's temperature, isn't tested here.", "the_layer_alone_in_rev-vdW-DF2": {"copies_by_their_bonds": {"C to 1 Rh (×3); O to 1 Rh; O to 2 Rh": 3}}, "known_errors": ["Against 9 binding energies of H, O and small molecules on Ru, Rh and Ir, derived from measurements, the mean absolute error was 0.33 eV (29% of the mean size) in rev-vdW-DF2, 0.49 (43%) in r²SCAN+rVV10, 0.33 (29%) in optB88-vdW and 0.29 (25%) in RPBE. In rev-vdW-DF2, all of them were too strong. RPBE's error is mostly that of NH₃ and two alkanes, which it binds too weakly or not at all. In rev-vdW-DF2, 7 differences between them of over 0.2 eV (0.61 on average) were 25% off, and 100% had the right sign. So rev-vdW-DF2 missed our pass mark (0.2 eV and 25%, with differences under 50% off and 85% right in sign). Trends between faces are barely tested. No measured case had a halogen, a precursor or a large ligand, or was on Mo or a compound.", "That check is of clean faces. Among spectators only two values were checked, water's binding among O on Ru and CO's barrier to burning among O on Rh (with 0.44 of a layer, against the measured 0.5), and the mean absolute error was 0.18 eV (20% of the mean size) in rev-vdW-DF2, 0.33 (37%) in r²SCAN+rVV10, 0.18 (21%) in optB88-vdW and 0.27 (30%) in RPBE. These are too few for a pass.", "A lower arrangement may exist. A fragment that is no step's reactant has seldom had such a start.", "Of 161 random states and tops on covered faces, a search twice as long from another seed found one lower by over 0.1 eV for 29 (18%), by 1.12 eV at most, and only a higher one for 25. It found one for 1 of the 2 that had none.", "In 14 random cases with no spin in the narrower cells, VASP's r²SCAN+rVV10 gave the saddles' heights over their two ends within 0.008 eV of this program's on average (1.0% of their mean size), and 0.04 eV at worst."], "search": "The learned potential PET-MAD relaxed 73 starts, and then 48 changes to the lowest. Some were set aside, as it bonded to a spectator (8 starts); it broke up (3 starts); a spectator broke up (1 start). Another learned potential relaxed the lowest again. DFT relaxed 4 of the proposed structures.", "reaction": "CH4(g) + H2O(g) → CHOH* + 2 H2(g)", "its_energy_eV": {"covered": {"rev-vdW-DF2": 1.11, "r²SCAN+rVV10": 1.14, "optB88-vdW": 1.07, "RPBE": 2.06, "range": "0.99 eV, 74% of their mean size (0.07 eV without RPBE)", "signs": "agree"}, "clean": {"rev-vdW-DF2": 1.21, "r²SCAN+rVV10": 1.27, "optB88-vdW": 1.21, "RPBE": 1.91}}, "rise_from_the_clean_face_eV": {"rev-vdW-DF2": -0.1, "r²SCAN+rVV10": -0.13, "optB88-vdW": -0.14, "RPBE": 0.14, "range": "0.28 eV, 220% of their mean size (0.04 eV without RPBE)", "signs": "differ, but only by RPBE's"}, "in_rev-vdW-DF2": {"bonded": "C to 2 Rh; O to 1 Rh", "bonded_on_the_clean_face": "C to 2 Rh", "bonds_to_the_slab_Å": {"C1–Rh(s)": [2.01, 2.03], "O3–Rh(s)": [2.26]}, "own_bonds_Å": {"C1–H2": 1.11, "C1–O3": 1.42, "O3–H4": 1.04}, "bader_charge_e": -0.14, "bader_charges_e": {"C1": 0.24, "H2": 0.06, "O3": -1.05, "H4": 0.62}, "work_function_eV": {"the_layer_alone": 4.37, "with_it": 4.29}, "wavenumbers_cm-1": "173 266 300 412 548 636 919 996 1175 1344 2485 2897", "to_the_nearest_spectators_Å": ["H4–O(l) 1.55", "O3–H(l) 2.46", "H2–O(l) 3.45"], "structure_Å": "C1 0.00 0.00 1.42; H2 0.62 -0.44 2.22; O3 -1.03 0.82 1.95; H4 -0.60 1.75 2.11; Rh(s) -0.51 -1.26 -0.06; Rh(s) 0.88 0.99 -0.12; Rh(s) -1.88 1.06 -0.13; O(l) -0.05 3.17 1.85; H(l) -3.17 0.66 3.16; O(l) 0.98 -3.85 1.91"}, "notes": ["Some of the clean face's values are from a cell of another width."], "run_times": ["a search for a fragment's layers with the learned potential PET-MAD (226 atoms): 5,466 s on 16 vCPUs (AMD EPYC).", "anneals by molecular dynamics, and relaxations with a learned potential, and not DFT (142 atoms): 129 s on one shared H100.", "relaxations with a learned potential, and not DFT, 2 runs (142 to 146 atoms): 2 to 3 s each on one shared H100.", "rev-vdW-DF2 relaxation of a slab in our DFT code, 8 runs (142 to 146 atoms): 173 to 586 s each on 16 vCPUs (AMD EPYC, Intel Xeon).", "a run of our DFT code that needed more memory (142 atoms): 953 s on 16 vCPUs (AMD EPYC).", "rev-vdW-DF2 single point on a slab in our DFT code, with a search for lower electronic states (142 atoms): 484 s on 32 vCPUs (AMD EPYC).", "a search for a fragment's poses with the learned potential PET-MAD (104 atoms): 295 s on 16 vCPUs (AMD EPYC).", "a search for a fragment's poses among spectators with the learned potential PET-MAD (146 atoms): 921 s on 16 vCPUs (Intel Xeon).", "rev-vdW-DF2 single point on a slab in our DFT code, with a search for lower electronic states, 4 runs (142 to 146 atoms): 87 to 1,313 s each on 16 vCPUs (AMD EPYC).", "r²SCAN+rVV10 single point on a slab in our DFT code, with a search for lower electronic states, 2 runs (142 to 146 atoms): 415 to 516 s each on 16 vCPUs (AMD EPYC).", "optB88-vdW single point on a slab in our DFT code, with a search for lower electronic states, 2 runs (142 to 146 atoms): 153 to 156 s each on 16 vCPUs (AMD EPYC).", "RPBE single point on a slab in our DFT code, with a search for lower electronic states, 2 runs (142 to 146 atoms): 115 to 143 s each on 16 vCPUs (AMD EPYC).", "rev-vdW-DF2 force constants of an adsorbate by finite differences in our DFT code (146 atoms): 1,010 s on 16 vCPUs (Intel Xeon)."]}